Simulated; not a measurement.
{"formula": "Ti", "space_group": "P6/mmm", "property": "barrier to an atom's migration", "of": {"atom": "Ti", "mechanism": "vacancy", "path": "the easiest that leads in all three directions"}, "method": {"name": "r²SCAN in a supercell, on paths from nudged elastic bands in the learned potential PET-OMat", "program": "The DFT code, with UPET 0.3.1 and ASE 3.30 for the paths", "known_error": "For vacancies in eight pure metals in our tests, plain r²SCAN missed measured barriers by 0.12 eV on average."}, "notes": ["Those differ slightly, which adds to the error of any difference between the runs, and can by itself fail a check.", "The barrier is the least energy, above the lowest form of one isolated vacancy, at which the hops that were found join into one network in three directions. The energy to make the vacancy, its binding to other defects, and zero-point motion are left out.", "The supercell has 48 atoms and repeats every 9.2 Å, with the crystal's lattice held. The vacancy is neutral, since the crystal is a metal.", "The potential's own figures and the hops' lengths come from structures that the learned potential PET-OMat relaxed and DFT didn't. The potential was trained on PBE.", "An element's sites are numbered in the order in which the structure lists them.", "The search follows a limited number of forms and hops, and can miss a lower path.", "Fixed settings of the search for hops, unless a run says otherwise: BFGS relaxes the defect's forms to 0.015 eV/Å or for 150 steps, whichever comes first. Each hop is first relaxed halfway along, in up to 5 of the roomiest ways past the atoms in between. Only hops that may bear on a barrier, and a few more, get a band, by one of those ways. Another way gets one only if its middle lies below that band's top, so a lower way can be missed. A band starts with 5 to 9 images between its ends, and has springs of 1 eV/Å² and the improved tangent. FIRE moves it to 0.3 eV/Å or for 25 steps, and then, with its top image climbing and looser limits for the others, to 0.04 eV/Å or for 80 steps. A band that passes a resting place is split there. A top image that hasn't settled is then moved on its own, by BFGS. A hop is given up if its ends relax to other places, if over 0.12 eV/Å is left on its top image, or if an atom jumps over 2.2 Å between images. In a larger cell BFGS relaxes each form and saddle to 0.01 eV/Å or for 110 steps, with a saddle kept from moving along its band. Any band still running 120 minutes into the search is stopped, and so is any relaxation at 180 minutes.", "Fixed settings of DFT's correction of a hop: it takes up to 10 quasi-Newton steps, which start from the potential's force constants and move no atom over 0.2 Å. They end once the next is predicted to change the energy by under 0.02 eV, or 0.06 after the last that is allowed, and that change is added. A saddle whose first forces reach 0.15 eV/Å (rms) is also tested by a step off it, if any step is left."], "caution": "Some of these results are doubtful; see the notes after them.", "values": {"barrier_in_all_three_directions_eV": 0.57, "hops_calculated_in_DFT": [{"between": "the split form on Ti2/Ti2 and Ti2", "length_Å": 1.39, "direction": "along c", "saddle_above_the_lowest_form_eV": 0.29}, {"between": "Ti2 and Ti2", "length_Å": 2.66, "direction": "along ⟨1 −1 0⟩", "saddle_above_the_lowest_form_eV": 0.57}, {"between": "the split form on Ti2/Ti2 and Ti2", "atoms_move_in_step": false, "atoms_move_by_Å": [2.66, 1.39], "saddle_above_the_lowest_form_eV": 0.57}], "energy_above_the_lowest_form_eV": {"the split form on Ti2/Ti2": 0.0, "Ti2": 0.22}, "neighbours_of_the_moving_atom": {"at_the_limiting_saddle": "8 Ti at 2.78 to 3.02 Å", "nearest_other_atom_there": "Ti at 3.27 Å", "nearest_Ti_there_had_they_not_moved": "2.69 to 3.10 Å", "nearest_Ti_when_it_is_on_its_lattice_site": "11 at 2.66 to 3.00 Å"}, "by_the_learned_potential_alone": {"barrier_in_all_three_directions_without_size_correction_eV": 0.3, "energies_along_the_limiting_hop_without_size_correction_eV": [0.0, 0.05, 0.18, 0.3, 0.16, 0.05, 0.01], "limiting_hop_bows_by_Å": 0.0}}, "structure": {"cell": {"a": 4.604, "c": 2.802}, "sites": [["Ti", "1a", 0, 0, 0], ["Ti", "2d", "1/3", "2/3", 0.5]], "relaxed_in": "r²SCAN", "starting_structure": "a calculated one from the Materials Project"}, "ground_state": {"method": "r²SCAN", "program": "dft", "energy_above_hull_meV_per_atom": 0, "magnetic_order": "ferrimagnetic", "kind_of_order_is_decided_in_this_method": false}, "notes_on_the_results": {"notes": ["As the potential relaxes it in this supercell, without DFT, the vacancy is split, with one Ti between two empty sites, Ti2 and Ti2, that lie 2.80 Å apart (that Ti has 9 Ti at 2.83 Å). It is as low at Ti2 and 1.13 eV higher at Ti1.", "The barrier isn't corrected for the strain between the defect and its periodic copies, which is often worth 0.1 eV. The potential's correction, from a cell of 288 atoms (15.9 Å), wasn't applied, since the potential misses r²SCAN's energy for a form or saddle here by over 0.2 eV.", "The supercell's net moment is 2.9 μB with the vacancy at rest, and 2.9 at the saddle, where the moving Ti has 0.6. Each was started from one pattern of spins, and other states of the spins or orbitals, which weren't searched, could shift the barrier. Hops that differ only in the spins of their two sites count as one, so another of them may be lower.", "On the potential's vacancy and saddle, r²SCAN found forces of 0.10 eV/Å (rms). Relaxing them in r²SCAN moved atoms by up to 0.08 Å. That took 1 step for the vacancy and 1 step for the saddle.", "Of 10 candidate hops, the potential has a finished band for 5. Those with no finished band include one from the split form on Ti2/Ti2 to Ti1, in which 2 atoms move, by 3.00 and 1.39 Å, whose roughly relaxed middle lies at 1.22 eV.", "The easiest path, which crosses the crystal along c, takes 0.29 eV, by a calculation that rests partly on structures which only the potential relaxed.", "For such a defect a potential can be much farther from DFT than for a simple ion in a salt. The saddle that limits the potential's easiest path in the larger cell lies there at 0.20 eV, against 0.09 eV in the supercell, so the cell's size may matter more than usual. PET-OMat takes no spins as input, and learned mostly from parallel ones.", "In the supercell the potential has 0.09 eV for the saddle that limits its own easiest path, and on the same structures, with no atom moved, a second potential, MACE-MPA-0, has 0.05 eV.", "The remaining notes are on the crystal's structure and ground state.", "The magnetic order is undecided, since the lowest states are too close to rank with confidence. DFT often gives a metal weak moments that the real one lacks, so this one's may not be real."]}, "run_times": {"this_property": ["The learned potential PET-OMat, relaxations and nudged elastic bands for a vacancy's hops, then single points of the smaller cell in MACE-MPA-0 (47 atoms, at least 5 paths, minima and saddles relaxed again with 287 atoms): 3.8 min on 16 vCPUs (AMD EPYC).", "The learned potential PET-OMat, finite-difference Hessian to precondition DFT's steps, 5 runs (47 atoms): 18 to 30 s each on 4 vCPUs, summing to 2.0 min.", "r²SCAN single point, 8 runs (47 atoms, 100 k-points, spin-polarised): 2.9 to 6.7 min each on 16 vCPUs (AMD EPYC), summing to 37 min.", "r²SCAN single point, 4 runs (47 atoms, 100 k-points, spin-polarised): 5.8 to 9.4 min each on 16 vCPUs (AMD EPYC), summing to 27 min.", "Together these used 18 vCPU-hours."]}}